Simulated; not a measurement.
{"formula": "Y2Ru3Si", "space_group": "P6_3/mmc", "property": "magnetic ground state among collinear orders", "method": {"name": "r²SCAN", "program": "dft", "known_error": "On metals with no moment on V to Ni or in an f shell in our tests, it told rightly whether a magnet has a net moment or is an antiferromagnet in 4 of 7, gave moments to 7 of 18 that have no magnetic order, and made weak magnets' moments several times too large. Its competing phases and elements may have used any of our builds. Put on one zero, their energies agreed within 0.13 meV per atom in nine of ten, but about one magnetic run in fifty ended in another state."}, "notes": ["The moments are spins alone, and a site's is that within a sphere whose radius is about 0.4 of its atom's shortest bond.", "r²SCAN can give a metal moments that are too large, or that the real one lacks, and can choose the wrong order."], "caution": "Some of these results are doubtful; see the notes after them.", "values": {"magnetic_order": "ferromagnetic", "kind_of_order_is_decided_in_this_method": false, "net_moment_μB_per_formula_unit": 1.89, "magnetisation_T": 0.21, "site_moments_μB": {"Y": -0.09, "Ru": 0.75, "Si": -0.03}, "spin_polarisation_at_fermi_level_percent": -15, "list_of_orders": [{"order": "parallel spins", "energy_meV_per_magnetic_atom": 0}, {"order": "spins opposed in none of the Ru–Ru pairs at 2.75 Å, half at 4.40 Å and none at 4.70 Å", "energy_meV_per_magnetic_atom": 1.4}, {"order": "spins opposed in none of the Ru–Ru pairs at 2.75 Å, all at 4.40 Å and none at 4.70 Å", "energy_meV_per_magnetic_atom": 5.4}, {"order": "spins opposed in 2/3 of the Ru–Ru pairs at 2.75 Å, 2/3 at 4.40 Å and 2/3 at 4.70 Å (0.5 μB on Ru)", "energy_meV_per_magnetic_atom": 34}]}, "structure": {"cell": {"a": 5.423, "c": 8.208}, "sites": [["Y", "4f", "1/3", "2/3", 0.0652], ["Ru", "6h", 0.8307, 0.6614, 0.25], ["Si", "2a", 0, 0, 0]], "relaxed_in": "r²SCAN", "starting_structure": "a calculated one from the Alexandria database"}, "ground_state": {"method": "r²SCAN", "program": "dft", "energy_above_hull_meV_per_atom": 81}, "notes_on_the_results": {"notes": ["By their coarse meshes of k-points, the list's energies can be several meV off.", "The polarisation is averaged over about 0.1 eV, and is negative since it favours the minority spin.", "The magnetic order is undecided, since the lowest states are too close to rank with confidence. One of them has opposed spins and no net moment, and the values are for another.", "This is the lowest state found from 15 collinear starts. The list's distances and energies, per Ru, are from rougher runs with fewer k-points, on the structure relaxed from parallel spins. With the two compared states relaxed and with the full k-points, the best other state lies 1.5 meV per Ru higher. The list leaves out further states, from +34 up.", "The ground state leaves out spin–orbit coupling, which is strong on Ru, and can change or remove the moments, and with them the order and any gap."]}}